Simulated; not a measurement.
{"formula": "YZn3As3", "space_group": "P6_3/mmc", "property": "orbital make-up of the electronic states", "method": {"name": "r²SCAN, with Löwdin's projections of the states", "program": "our DFT code", "known_error": "In our tests on 61 crystals, our DFT code and VASP agreed within 0.05 eV on a centre and 1 point on a share nine times in ten, but another choice of orbitals often changes a share by 10 to 60% of itself, and typically moves a centre by 0.1 eV, or by 0.3 for an early metal's d and 0.7 for a metal's p."}, "notes": ["Our DFT code projects the states on free atoms' orbitals, made orthogonal by Löwdin's method, and our own script averages over energy, so counts and shares are approximate.", "A shell's centre is the mean energy of the middle 80% of its filled states, over all its element's atoms, and its marks are the means around their 10% and 90% points. Its count includes its share of the bonds, so a formally empty shell has one too.", "In our tests against measurement (in arXiv:1505.05245 and arXiv:2007.11150), r²SCAN put the d states of Zn and Cd 1.6 to 3.2 eV too high.", "Energies are from the valence-band top, and states are counted down to −17 eV. A shell may have gaps between its marks, so its centre is a mean and needn't be a level. Weight in a distant band can pull a mark far out, and the centre too.", "The shares of the highest filled and the lowest empty state are means over any states that are degenerate with them. Those within 0.3 eV can differ, since a flatter band nearby can outweigh that state.", "The rest of the states lies in shells that aren't named, such as most elements' outer s, or in no orbital, as between the atoms. Most metals' empty p shells aren't projected on, so their neighbours' counts and shares take in part of that weight.", "The d shell of Y is wide enough to take in part of the neighbours' states, so its weight in the filled states can be too high."], "caution": "The crystal's structure or ground state is in some doubt; see the notes after the results.", "values": {"filled_shells": {"Y 4d": {"electrons_per_atom": 2.0, "centre_eV": null, "lower_mark_eV": null, "upper_mark_eV": -1.7}, "Zn 3d": {"electrons_per_atom": 10.0, "centre_eV": -7.61, "lower_mark_eV": -7.9, "upper_mark_eV": -7.1}, "As 4s": {"electrons_per_atom": 1.7, "centre_eV": -11.43, "lower_mark_eV": -12.1, "upper_mark_eV": -7.3}, "As 4p": {"electrons_per_atom": 4.5, "centre_eV": -3.12, "lower_mark_eV": -6.1, "upper_mark_eV": -1.3}}, "shares_within_0.3_eV_of_the_valence_band_top_percent": {"As 4p": 86, "Zn 3d": 6, "Y 4d": 2, "the rest": 6}, "shares_within_0.3_eV_of_the_conduction_band_bottom_percent": {"Y 4d": 66, "As 4p": 16, "As 4s": 3, "Zn 3d": 1, "the rest": 15}, "shares_of_the_highest_filled_state_percent": {"As 4p": 90, "Zn 3d": 6, "the rest": 4}, "shares_of_the_lowest_empty_state_percent": {"Y 4d": 69, "As 4p": 15, "As 4s": 3, "Zn 3d": 1, "the rest": 12}}, "structure": {"cell": {"a": 4.11, "c": 20.412}, "sites": [["Y", "2a", 0, 0, 0], ["Zn", "2c", "1/3", "2/3", 0.25], ["Zn", "4f", "1/3", "2/3", 0.6283], ["As", "2d", "1/3", "2/3", 0.75], ["As", "4f", "1/3", "2/3", 0.0841]], "relaxed_in": "r²SCAN", "starting_structure": "a calculated one, made by putting other elements into a structure from the Materials Project or the Crystallography Open Database and relaxing it with the learned potential PET-OMat"}, "ground_state": {"method": "r²SCAN", "program": "our DFT code", "energy_above_hull_meV_per_atom": 0, "magnetic_order": "none"}, "notes_on_the_results": {"notes": ["Part of Y 4d lies far down, among the s bands, which pull its lower mark down to −10.4 eV, and can pull its centre too, which comes out at −3.87 eV, so neither is given as a value.", "The remaining notes are on the crystal's structure and ground state.", "Only estimates put some other structures of this formula higher, so one may still be lower. They rest partly on a stored DFT result in our DFT code's r²SCAN+rVV10, shifted by a fit to the scale of our DFT code's r²SCAN, and partly on a structure that a learned potential relaxed, and DFT didn't.", "In r²SCAN, a gap as narrow as this crystal's is often half the real one, or less."]}, "run_times": {"this_property": ["Our DFT code, r²SCAN single point with density of states (14 atoms, 192 k-points, 768-point k-mesh for the density of states): 18 s on 16 vCPUs (AMD EPYC)."]}}